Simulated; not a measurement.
{"formula": "AgCoIrF6", "space_group": "P-31c", "property": "Mössbauer parameters", "of": {"nucleus": "193Ir"}, "method": {"name": "r²SCAN", "program": "dft", "known_error": "These runs use the DFT code's usual PAW data, as the ground state did."}, "notes": ["The hyperfine field rests on the calculated magnetic order, leaves out its orbital and dipolar parts, which can be as large, and isn't given as a value. It has hardly been tested at this nucleus, and may be several times off.", "Spin–orbit coupling is left out, which can move the gradients at and beside Ir. In our tests it moved some heavy elements' by next to nothing, and Bi's in Bi₂Se₃ by over half.", "The gradients are those of the magnetic state, whose order, uneven filling of the orbitals or slight distortion can give a site a gradient or an asymmetry that the structure's symmetry forbids.", "The remaining notes are on the crystal's structure and ground state.", "In our tests on five chlorides and bromides, the gap in r²SCAN with a U was up to 1.5 eV too narrow. We have tested no fluoride, whose gap may be several eV too narrow.", "With spin–orbit coupling a gap in r²SCAN+U is usually too narrow, so it needn't be nearer the real one than the gap without.", "r²SCAN+U can choose the wrong magnetic order, or give one to a crystal that really has none."], "caution": "The crystal's structure or ground state is in some doubt; see the notes after the results.", "structure": {"cell": {"a": 5.429, "c": 10.118}, "sites": [["Ag", "2b", 0, 0, 0], ["Co", "2c", "1/3", "2/3", 0.25], ["Ir", "2d", "2/3", "1/3", 0.25], ["F", "12i", 0.005, 0.3572, 0.6478]], "relaxed_in": "r²SCAN+U (U = 2.3 eV on Co)", "starting_structure": "a calculated one from the Alexandria database"}, "values": {"sites": {"Ir": {"isomer_shift_mm_per_s": -3.08, "quadrupole_splitting_mm_per_s": -0.75, "Vzz_1e21_V_per_m2": -4.87, "asymmetry": 0, "Vzz_axis": "along c", "contact_hyperfine_field_T": null}}}, "ground_state": {"method": "r²SCAN+U", "program": "dft", "energy_above_hull_meV_per_atom": 53, "magnetic_order": "antiferromagnetic", "kind_of_order_is_decided_in_this_method": false}, "notes_on_the_results": {"notes": ["The parameters are for atoms at rest. Velocities are for the γ ray of 73 keV. They are calculated without the U, on the structure and in the magnetic order that r²SCAN+U gave. The splitting has the sign of eQVzz, for the ground level's tabulated quadrupole moment Q of +751 mb (Stone, IAEA, INDC(NDS)-0833, 2021).", "At Ir the calculation gives a contact hyperfine field of size 1.0 T.", "By Löwdin's projections in the DFT code, Ir's d orbitals hold 7.15 electrons, and dxy + dx²−y² − (dxz + dyz)/2 − dz² is −0.23, with z along the axis of Vzz. These counts move charge from anions to cations, so they compare only between sites with like neighbours, and to about 0.03 electron. A positive imbalance makes Vzz more positive, but uneven p orbitals, which aren't counted, often outweigh it.", "The isomer shift is against Ir metal, from the density at the nucleus by a straight line that is fitted to the measured shifts of 7 sites. So few sites make the known error itself unsure, and five of them are complex ions, which we calculated in salts of our own choice.", "The remaining notes are on the crystal's structure and ground state.", "The magnetic order is undecided, since the lowest states are too close to rank with confidence.", "The gap depends on the order: in r²SCAN+U and on the same k-points, another state, with a net moment of 3.0 μB per formula unit, has a gap that is 0.07 eV narrower.", "The electrons with a U may settle in several states, and this is the lowest that a search found in this cell."]}, "run_times": {"this_property": ["r²SCAN single point with electric field gradients (18 atoms, 196 k-points, spin-polarised): 3.7 min on 4 vCPUs (Intel Xeon).", "r²SCAN single point (18 atoms, 48 k-points, spin-polarised): 43 s on 4 vCPUs (AMD EPYC).", "r²SCAN single point, 2 runs (18 atoms, 196 k-points, spin-polarised): 32 s each on 16 vCPUs (AMD EPYC).", "Together these used 35 vCPU-minutes."]}}